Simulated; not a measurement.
{"formula": "ZrTi4Ir5", "space_group": "P4/mmm", "property": "Mössbauer parameters", "of": {"nucleus": "193Ir"}, "method": {"name": "r²SCAN", "program": "dft", "known_error": "These runs use's own PAW data, which differ from the ground state's."}, "notes": ["Spin–orbit coupling is left out, which can move the gradients at and beside Ir. In our tests it moved some heavy elements' by next to nothing, and Bi's in Bi₂Se₃ by over half."], "caution": "Some of these results are doubtful; see the notes after them.", "structure": {"cell": {"a": 2.964, "c": 17.523}, "sites": [["Zr", "1a", 0, 0, 0], ["Ti", "2g", 0, 0, 0.2064], ["Ti", "2g", 0, 0, 0.4017], ["Ir", "1d", 0.5, 0.5, 0.5], ["Ir", "2h", 0.5, 0.5, 0.1175], ["Ir", "2h", 0.5, 0.5, 0.3012]], "relaxed_in": "r²SCAN", "starting_structure": "a calculated one from the Alexandria database"}, "values": {"sites": {"Ir1": {"isomer_shift_mm_per_s": 1.25, "quadrupole_splitting_mm_per_s": 1.2, "Vzz_1e21_V_per_m2": 7.78, "asymmetry": 0, "Vzz_axis": "along c"}, "Ir2": {"isomer_shift_mm_per_s": 1.3, "quadrupole_splitting_mm_per_s": -0.11, "Vzz_1e21_V_per_m2": -0.72, "asymmetry": 0, "Vzz_axis": "along c"}, "Ir3": {"isomer_shift_mm_per_s": 1.25, "quadrupole_splitting_mm_per_s": -0.08, "Vzz_1e21_V_per_m2": -0.52, "asymmetry": 0, "Vzz_axis": "along c"}}, "mean_isomer_shift_mm_per_s": 1.27}, "ground_state": {"method": "r²SCAN", "program": "dft", "energy_above_hull_meV_per_atom": 38, "magnetic_order": "none"}, "notes_on_the_results": {"notes": ["The parameters are for atoms at rest. Velocities are for the γ ray of 73 keV. The splitting has the sign of eQVzz, for the ground level's tabulated quadrupole moment Q of +751 mb (Stone, IAEA, INDC(NDS)-0833, 2021). A site's number counts its element's sites in the structure's order.", "At Ir2, a coarser mesh of k-points changes the quadrupole splitting by 0.01 mm/s.", "At Ir3, a coarser mesh of k-points changes the quadrupole splitting by 0.01 mm/s.", "By Löwdin's projections in the DFT code, Ir1's d orbitals hold 8.01 electrons, and dxy + dx²−y² − (dxz + dyz)/2 − dz² is −0.12, with z along the axis of Vzz; Ir2's d orbitals hold 7.98 electrons, and dxy + dx²−y² − (dxz + dyz)/2 − dz² is −0.09, with z along the axis of Vzz; Ir3's d orbitals hold 7.99 electrons, and dxy + dx²−y² − (dxz + dyz)/2 − dz² is −0.08, with z along the axis of Vzz. These counts move charge from anions to cations, so they compare only between sites with like neighbours, and to about 0.03 electron. A positive imbalance makes Vzz more positive, but uneven p orbitals, which aren't counted, often outweigh it.", "The isomer shift is against Ir metal, from the density at the nucleus by a straight line that is fitted to the measured shifts of 7 sites. So few sites make the known error itself unsure, and five of them are complex ions, which we calculated in salts of our own choice."]}, "run_times": {"this_property": ["r²SCAN single point with electric field gradients (10 atoms, 2,646 k-points): 3.4 min on 4 vCPUs (Intel Xeon).", "r²SCAN single point with electric field gradients on a coarser k-mesh as a check (10 atoms, 1,350 k-points): 1.8 min on 4 vCPUs (Intel Xeon).", "r²SCAN single point (10 atoms, 576 k-points): 29 s on 4 vCPUs (AMD EPYC).", "Together these used 23 vCPU-minutes."]}}